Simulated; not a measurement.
{"formula": "Ba3AlO4F", "space_group": "Pnma", "property": "electric field gradients and quadrupole couplings", "method": {"name": "r²SCAN", "program": "dft", "known_error": "In our tests on 74 crystals, 83 quadrupole couplings of various elements lay typically 10% from the measured ones, and within 25% four times in five, though small ones can be far off."}, "notes": ["The gradients are for atoms at rest. Vzz is the tensor's principal value of largest size. A coupling is the size of eQVzz/h, for the isotope's tabulated quadrupole moment Q (Stone, IAEA, INDC(NDS)-0833, 2021). A site's number counts its element's sites in the structure's order.", "The remaining notes are on the crystal's structure and ground state.", "The gap in r²SCAN is typically 20 to 30% too narrow, by our tests."], "caution": "Some of these results are doubtful; see the notes after them.", "values": {"sites": {"Ba1": {"Vzz_1e21_V_per_m2": 11.2, "asymmetry": 0.19, "isotope": "137Ba", "quadrupole_coupling_size_MHz": 64.1, "highest_NQR_line_MHz": 32.3}, "Ba2": {"Vzz_1e21_V_per_m2": 11.0, "asymmetry": 0.35, "isotope": "137Ba", "quadrupole_coupling_size_MHz": 63.0, "highest_NQR_line_MHz": 32.1}, "Al": {"Vzz_1e21_V_per_m2": -1.17, "asymmetry": 0.31, "Vzz_axis": "along b", "isotope": "27Al", "quadrupole_coupling_size_MHz": 4.14, "highest_NQR_line_MHz": 1.22}, "O1": {"Vzz_1e21_V_per_m2": -0.23, "asymmetry": 0.35, "isotope": "17O", "quadrupole_coupling_size_MHz": 0.142, "highest_NQR_line_MHz": 0.042}, "O2": {"Vzz_1e21_V_per_m2": 0.72, "asymmetry": 0.74, "isotope": "17O", "quadrupole_coupling_size_MHz": 0.448, "highest_NQR_line_MHz": 0.124}, "O3": {"Vzz_1e21_V_per_m2": -0.59, "asymmetry": 0.52, "isotope": "17O", "quadrupole_coupling_size_MHz": 0.365, "highest_NQR_line_MHz": 0.104}, "F": {"Vzz_1e21_V_per_m2": -1.14, "asymmetry": 0.99}}}, "structure": {"cell": {"a": 10.441, "b": 8.136, "c": 7.259}, "sites": [["Ba", "4c", 0.035, 0.25, 0.0993], ["Ba", "8d", 0.1673, 0.0249, 0.6001], ["Al", "4c", 0.3976, 0.25, 0.8104], ["O", "4c", 0.2324, 0.25, 0.8704], ["O", "4c", 0.4898, 0.25, 0.0153], ["O", "8d", 0.0717, 0.5655, 0.1936], ["F", "4c", 0.2716, 0.25, 0.3372]], "relaxed_in": "r²SCAN", "starting_structure": "a guess, made by putting other elements into another crystal's structure, and relaxing or resizing it with learned potentials"}, "ground_state": {"method": "r²SCAN", "program": "dft", "energy_above_hull_meV_per_atom": 0, "magnetic_order": "none"}, "notes_on_the_results": {"notes": ["By Löwdin's projections, Al's p orbital along the axis of Vzz holds 0.47 electrons, and the two across it 0.46 each on average. These counts move charge from anions to cations, so they compare only between sites with like neighbours, and to about 0.03 electron. In our tests an imbalance of under 0.2 electron followed the gradient poorly.", "Where the asymmetry is near 1, Vzz's sign and axis say little."]}, "run_times": {"this_property": ["r²SCAN single point with electric field gradients (36 atoms, 72 k-points): 17 s on 16 vCPUs (AMD EPYC).", "r²SCAN single point (36 atoms, 72 k-points): 28 s on 16 vCPUs (AMD EPYC).", "Together these used 12 vCPU-minutes."]}}